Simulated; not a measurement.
{"formula": "Ca2Pt4Ge3Si", "space_group": "P-4m2", "property": "optical response and colour of a metal", "method": {"name": "r²SCAN", "program": "dft", "known_error": "In our tests on 21 metals, its reflectance near 633 nm missed the measured one by 4 percentage points in the median, but by 19 to 28 in copper, TiN and AuAl₂, and in an earlier test by 38 in VN."}, "notes": ["The spectrum is that of independent particles, without local fields or spin–orbit coupling. The free electrons' damping isn't calculated, but taken as 0.1 eV. The transitions between bands are smeared by 0.1 eV, and their lifetimes, which would smooth peaks and dips, are left out.", "A reflectance is a flat surface's at normal incidence, and the colour is that of its mirror reflection in daylight. They and ε are means over polarisations. The film is free-standing and has that mean ε, and the sunlight is AM1.5G. The sphere is far smaller than the wavelength, and a value for a range is a mean over photon energy.", "The lowest plasmon is taken as the first energy at which ε₁ rises through zero with an ε₂ under 2, or under 5 if that zero is sharp. The strongest peak of energy loss can lie far higher. Over 8 eV ε₁ often grazes zero, so the plasmon can be many eV wide, and another zero could have counted. Its energy hasn't been tested against measurement."], "values": {"unscreened_plasma_energy_of_free_electrons_eV": 4.86, "least_unscreened_plasma_energy_over_polarisations_eV": 2.04, "polarisation_of_plasmon_and_onset": "across c", "lowest_plasmon_eV": 16.25, "interband_onset_eV": null, "reflectance_percent": {"450 nm": 44, "550 nm": 60, "633 nm": 67, "650 nm": 67}, "permittivity_at_633_nm": {"ε1": -11, "ε2": 13}, "interband_ε2": {"0.5 eV": 54, "0.75 eV": 58, "1 eV": 36, "1.25 eV": 28, "1.5 eV": 24, "2 eV": 12, "3 eV": 6.9, "5 eV": 6.9}, "plasmonic_quality_−ε1/ε2_at_633_nm": 0.81, "colour_CIELAB": {"L*": 82, "a*": 0, "b*": 14, "C*": 14}, "sunlight_absorbed_by_an_opaque_piece_percent": 35, "daylight_through_a_10_nm_film_percent": 38, "width_of_hyperbolic_range_eV": 0.0, "absorption_of_a_small_sphere_in_water_um2_per_um3": {"400 to 700 nm": 29, "700 to 1350 nm": 4.8}, "mean_interband_ε2_from_800_to_2500_nm": 40}, "structure": {"cell": {"a": 4.262, "c": 10.146}, "sites": [["Ca", "2g", 0, 0.5, 0.2542], ["Pt", "1a", 0, 0, 0], ["Pt", "1b", 0.5, 0.5, 0], ["Pt", "2g", 0, 0.5, 0.6224], ["Ge", "1c", 0.5, 0.5, 0.5], ["Ge", "2g", 0, 0.5, 0.8666], ["Si", "1d", 0, 0, 0.5]], "relaxed_in": "r²SCAN", "starting_structure": "a calculated one from the Alexandria database"}, "ground_state": {"method": "r²SCAN", "program": "dft", "energy_above_hull_meV_per_atom": 21, "magnetic_order": "none"}, "notes_on_the_results": {"notes": ["The free electrons' plasma energy is 4.86 eV (5.8 across c and 2.0 along c). The plasmon is given for light polarised across c, where the crystal conducts best. That polarisation's ε₁ first rises through zero at 3.43 eV, but with an ε₂ of 6.4 that is too damped to count as a plasmon. The lowest zero that is sharp, or has little loss, is the plasmon at 16.25 eV.", "Up to 8 eV, the mean ε₂ of the transitions between bands has a local peak of 6.9 at 5.0 eV. For light polarised across c, the ε₂ of the transitions between bands is already over 1 at 0.3 eV, the lowest energy that is looked at, so no onset is given. A clear window, in which it stays under 1 just above the plasmon, is looked for only where the plasmon lies under 5 eV.", "At 633 nm, depending on the polarisation, it reflects 64% across c and 72% along c, a contrast of 8 points.", "Between 0.5 and 5 eV, a small sphere of it in water absorbs with its most prominent peak at 3.12 eV, where its cross-section for each volume is 46 μm² per μm³ and ε is −0.98 + 4.0i. The sphere's plasmon needs ε₁ near −3.5 and a small ε₂.", "From 6.20 eV to 7.07 eV, ε₁ is negative for one polarisation and positive for another, and that is the widest of several such stretches. But to count as hyperbolic it has to be larger in size than ε₂ in both, and no such range is 0.05 eV wide. Within that stretch it comes nearest at 6.64 eV, where ε is 1.4 + 6.8i across c and −0.80 + 5.7i along c."]}, "run_times": {"this_property": ["r²SCAN single point with independent-particle optics (10 atoms, 294 k-points, 147-point k-mesh for the optics, 157 bands, k·p interpolation between the k-points): 1.7 min on 4 vCPUs (AMD EPYC)."]}}